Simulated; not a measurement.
{"formula": "Tl2CeU3O12", "space_group": "R-3m", "property": "electric field gradients and quadrupole couplings", "method": {"name": "r²SCAN", "program": "dft", "known_error": "In our tests on 74 crystals, 83 quadrupole couplings of various elements lay typically 10% from the measured ones, and within 25% four times in five, though small ones can be far off."}, "notes": ["The gradients are for atoms at rest. Vzz is the tensor's principal value of largest size. A coupling is the size of eQVzz/h, for the isotope's tabulated quadrupole moment Q (Stone, IAEA, INDC(NDS)-0833, 2021). A site's number counts its element's sites in the structure's order. The gradients are calculated with harder PAW data than usual, which can change the gradients at elements other than U by about a tenth.", "Spin–orbit coupling is left out, which can move the gradients at and beside Tl, Ce and U. In our tests it moved some heavy elements' by next to nothing, and Bi's in Bi₂Se₃ by over half.", "The remaining notes are on the crystal's structure and ground state.", "Where empty 5f levels set the gap, that in r²SCAN can be far narrower than a hybrid functional's, and we haven't tested it against measurement.", "With spin–orbit coupling a gap in r²SCAN is usually too narrow, so it needn't be nearer the real one than the gap without."], "caution": "Some of these results are doubtful; see the notes after them.", "values": {"sites": {"Tl": {"Vzz_1e21_V_per_m2": -5.1, "asymmetry": 0.0}, "Ce": {"Vzz_1e21_V_per_m2": 1.17, "asymmetry": 0.0}, "U": {"Vzz_1e21_V_per_m2": -26.5, "asymmetry": 0.11, "Vzz_axis": "at 76° to its shortest bond (to O)"}, "O1": {"Vzz_1e21_V_per_m2": 2.2, "asymmetry": 0.16, "isotope": "17O", "quadrupole_coupling_size_MHz": 1.36, "highest_NQR_line_MHz": 0.407}, "O2": {"Vzz_1e21_V_per_m2": 1.74, "asymmetry": 0.9, "isotope": "17O", "quadrupole_coupling_size_MHz": 1.08, "highest_NQR_line_MHz": 0.29}}}, "structure": {"cell": {"a": 8.041, "c": 19.401}, "sites": [["Tl", "6c", 0, 0, 0.3173], ["Ce", "3a", 0, 0, 0], ["U", "9d", 0.5, 0, 0.5], ["O", "18h", 0.1188, 0.8812, 0.1894], ["O", "18h", 0.1325, 0.8675, 0.9337]], "relaxed_in": "r²SCAN", "starting_structure": "a calculated one from the Alexandria database"}, "ground_state": {"method": "r²SCAN", "program": "dft", "energy_above_hull_meV_per_atom": 72, "magnetic_order": "none"}, "notes_on_the_results": {"notes": ["Among the atoms of U, Vzz lies along 3 different directions.", "Where the asymmetry is near 1, Vzz's sign and axis say little."]}, "run_times": {"this_property": ["r²SCAN single point with electric field gradients (18 atoms, 5×5×5 k-mesh, 800 eV cutoff): 3.5 min on 4 vCPUs (Intel Xeon)."]}}